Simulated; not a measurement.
{"formula": "SiP2", "space_group": "Pa-3", "property": "relaxed structure and ground state", "method": {"name": "r²SCAN", "program": "VASP 6.6.1", "in_general": "The crystal is relaxed with density functional theory in VASP, a plane-wave PAW code, using r²SCAN, a meta-GGA functional, with spin. DFT starts from a learned potential's guess (PET-MAD or PET-OMat) where that lies near the starting structure, and from the starting structure too where the guess goes far. A few collinear magnetic orders are tried wherever a moment survives, and the relaxation keeps the starting symmetry unless such an order lowers it. All this is at 0 K, for perfectly ordered crystals, without zero-point energy, spin–orbit coupling, a Hubbard U or long-range dispersion forces. VASP gives the energies, forces and stresses, and our own optimiser moves the atoms and the cell, with the stress corrected for the finite cutoff."}, "structure": {"cell": {"a": 5.724}, "sites": [["Si", "4a", 0, 0, 0], ["P", "8c", 0.3915, 0.3915, 0.3915]], "relaxed_in": "r²SCAN", "starting_structure": "a measured one from the Crystallography Open Database", "before_relaxation": {"space_group": "Pa-3", "cell": {"a": 5.691}, "sites": [["Si", "4a", 0, 0, 0], ["P", "8c", 0.3906, 0.3906, 0.3906]]}}, "values": {"volume_Å3_per_atom": 15.63, "density_g_per_cm3": 3.19, "formation_energy_eV_per_atom": -0.138, "cohesive_energy_eV_per_atom": 3.96, "band_gap_eV": 0.0, "magnetic_order": "none"}, "measured": ["Measured at an unlisted temperature: a = 5.691 Å (Zeitschrift für Kristallographie 167, 1, 1984; COD 8104412). The relaxed volume is 1.8% larger. In the measured cell, the relaxed fractional coordinates put every atom within 0.01 Å of its measured place."], "notes_on_the_results": {"notes": ["Relaxed SiP₂: space group Pa-3, 12 atoms in the primitive cell, 15.63 Å³ per atom, 3.19 g/cm³", "Neighbours: Si has 6 P at 2.41 Å [SiP₆ octahedron, angles 86 to 94°]. P has 1 P at 2.15 Å and 3 Si at 2.41 Å.", "Formation energy: −0.138 eV per atom, from Si (space group Fd-3m) and black P (space group Cmce; measured enthalpies start from red P or else from white P, which lies higher).", "Magnetism: no moments survive from a start with parallel spins.", "Band gap (r²SCAN): none, as the valence and conduction bands overlap, by at least 0.62 eV. The density of states at the Fermi level, averaged over about 0.1 eV, is 0.12 per eV per atom."]}, "run_times": {"this_calculation": ["VASP, r²SCAN single point, 2 runs (12 atoms): 42 s (32 k-points, spin-polarised, light settings) and 58 s (250 k-points) on 4 vCPUs (Intel Xeon).", "The learned potential PET-OMat, finite-difference Hessian to precondition DFT's relaxation (12 atoms): 11 s on 4 vCPUs (AMD EPYC).", "VASP, r²SCAN relaxation (12 atoms, 108 k-points, 2 steps): 69 s on 4 vCPUs (Intel Xeon).", "VASP, r²SCAN single point with band energies (12 atoms, 250 k-points, bands at 192 k-points): 4.4 min on 4 vCPUs (Intel Xeon).", "Together these used 30 vCPU-minutes."]}}